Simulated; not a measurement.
{"fragment": "H", "formula": "H", "covered_by": "N*, 4 in the cell, or 4.0 a nm²", "face": "Rh(111)", "about": "Part of a network of reactions for the thermal atomic layer deposition of Rh on itself. The slab was cut from the crystal at rev-vdW-DF2's lattice (a = 3.811 Å), and is 6.6 Å thick, with its lowest 50% of atoms held. In rev-vdW-DF2's tests of this slab with Cl, CO and an adatom, a finer k-mesh than the energies' moved an energy of adsorption by up to 0.01 eV (0.6%), a wider cell (where the site was the same) by 0.04 eV (2.1%), and more held layers by 0.06 eV (3.0%), where the percentages are of those energies' mean size. The clean slab has no moment in rev-vdW-DF2, but r²SCAN+rVV10 has a magnetic state that is 3 meV an atom lower, which isn't used.", "method": "Plane-wave PAW DFT in our DFT code. rev-vdW-DF2 made the structures and vibrations, from starts that learned potentials proposed, and r²SCAN+rVV10, optB88-vdW and RPBE are single points on those structures. optB88-vdW is close kin to rev-vdW-DF2, so their agreement shows little. RPBE has no dispersion, so it binds large fragments too weakly, to the slab and to each other. A star marks what is adsorbed. Energies are electronic, with no zero-point energy unless they say so. PET-MAD ran with D3 dispersion. The slab is Rh64, with its lowest 32 atoms held, in a cell of 1.01 nm² by 20 Å, with a dipole correction. Its k-mesh is 2×2 shifted for structures and 3×3 shifted for energies, which are extrapolated from a Gaussian smearing of 0.2 eV. Each energy had a search for lower electronic states. rev-vdW-DF2's also tested for a magnet, and the other methods have spin only where it found one. In a bond or a structure the slab's atoms are marked (s) and the layer's (l), and z is from the slab's highest atom under the layer alone. Atoms count as bonded within 1.22 times the sum of their covalent radii plus 0.1 Å, and hollows of different stacking aren't told apart. Wavenumbers are with the slab held still, so by the reduced mass the stretch of a bond to one of its atoms is too low, by up to about half where that atom is much the lighter. The layer is held still too, so the stretch of a heavy atom's bond to one of its light atoms can be several times too low. The layer's copies are spectators, and whatever the equation names is added to them. Every structure has that same count, which stay whole on the slab but are arranged anew, and its energy is taken against the layer alone, as its own search arranged it, which needn't be the lowest way. What is added can squeeze the spectators into the rest of a small cell, which can cost more than on a wide face at this coverage. Only a metal atom that is added, bare or in a complex, may bond to spectators, and not if one of its ligands is their like. Any other bond to one counts as another species, and so as another step. Whether such a layer would form, or last at a process's temperature, isn't tested here.", "the_layer_alone_in_rev-vdW-DF2": {"copies_by_their_bonds": {"N to 3 Rh": 4}}, "known_errors": ["Against 9 binding energies of H, O and small molecules on Ru, Rh and Ir, derived from measurements, the mean absolute error was 0.33 eV (29% of the mean size) in rev-vdW-DF2, 0.49 (43%) in r²SCAN+rVV10, 0.33 (29%) in optB88-vdW and 0.29 (25%) in RPBE. In rev-vdW-DF2, all of them were too strong. RPBE's error is mostly that of NH₃ and two alkanes, which it binds too weakly or not at all. In rev-vdW-DF2, 7 differences between them of over 0.2 eV (0.61 on average) were 25% off, and 100% had the right sign. So rev-vdW-DF2 missed our pass mark (0.2 eV and 25%, with differences under 50% off and 85% right in sign). Trends between faces are barely tested. No measured case had a halogen, a precursor or a large ligand, or was on Mo or a compound.", "That check is of clean faces. Among spectators only two values were checked, water's binding among O on Ru and CO's barrier to burning among O on Rh (with 0.44 of a layer, against the measured 0.5), and the mean absolute error was 0.18 eV (20% of the mean size) in rev-vdW-DF2, 0.33 (37%) in r²SCAN+rVV10, 0.18 (21%) in optB88-vdW and 0.27 (30%) in RPBE. These are too few for a pass.", "A lower arrangement may exist. A fragment that is no step's reactant has seldom had such a start.", "Of 161 random states and tops on covered faces, a search twice as long from another seed found one lower by over 0.1 eV for 29 (18%), by 1.12 eV at most, and only a higher one for 25. It found one for 1 of the 2 that had none.", "In 14 random cases with no spin in the narrower cells, VASP's r²SCAN+rVV10 gave the saddles' heights over their two ends within 0.008 eV of this program's on average (1.0% of their mean size), and 0.04 eV at worst."], "search": "The learned potential PET-MAD relaxed 56 starts, and then 32 changes to the lowest. Another learned potential relaxed the lowest again. DFT relaxed 3 of the proposed structures.", "reaction": "0.5 H2(g) → H*", "its_energy_eV": {"covered": {"rev-vdW-DF2": -0.37, "r²SCAN+rVV10": -0.47, "optB88-vdW": -0.31, "RPBE": -0.24, "range": "0.23 eV, 66% of their mean size (0.16 eV without RPBE)", "signs": "agree"}, "clean": {"rev-vdW-DF2": -0.52, "r²SCAN+rVV10": -0.64, "optB88-vdW": -0.46, "RPBE": -0.37}}, "rise_from_the_clean_face_eV": {"rev-vdW-DF2": 0.15, "r²SCAN+rVV10": 0.16, "optB88-vdW": 0.15, "RPBE": 0.13, "range": "0.03 eV, 20% of their mean size (0.01 eV without RPBE)", "signs": "agree"}, "in_rev-vdW-DF2": {"bonded": "H to 3 Rh", "bonded_on_the_clean_face": "H to 3 Rh", "bonds_to_the_slab_Å": {"H1–Rh(s)": [1.84, 1.85, 1.85]}, "bader_charge_e": -0.13, "work_function_eV": {"the_layer_alone": 5.8, "with_it": 5.8}, "wavenumbers_cm-1": "722 733 1149", "to_the_nearest_spectators_Å": ["H1–N(l) 3.19", "H1–N(l) 3.19", "H1–N(l) 4.09"], "structure_Å": "H1 0.00 0.00 1.01; Rh(s) 0.00 -1.48 -0.08; Rh(s) -1.34 0.82 0.03; Rh(s) 1.34 0.81 0.04; N(l) 2.74 1.63 1.05; N(l) -2.74 1.63 1.06; N(l) 2.70 -3.07 1.03"}, "run_times": ["a search for a fragment's layers with the learned potential PET-MAD (84 atoms): 974 s on 16 vCPUs (AMD EPYC).", "anneals by molecular dynamics, and relaxations with a learned potential, and not DFT (68 atoms): 95 s on one shared H100.", "relaxations with a learned potential, and not DFT, 2 runs (68 to 69 atoms): 1 s each on one shared H100.", "rev-vdW-DF2 relaxation of a slab in our DFT code, 7 runs (68 to 69 atoms): 28 to 90 s each on 16 vCPUs (AMD EPYC, Intel Xeon).", "rev-vdW-DF2 single point on a slab in our DFT code, with a search for lower electronic states, 4 runs (68 to 69 atoms): 43 to 679 s each on 16 vCPUs (AMD EPYC, Intel Xeon).", "a search for a fragment's poses with the learned potential PET-MAD (65 atoms): 43 s on 16 vCPUs (AMD EPYC).", "a search for a fragment's poses among spectators with the learned potential PET-MAD (69 atoms): 99 s on 16 vCPUs (AMD EPYC).", "r²SCAN+rVV10 single point on a slab in our DFT code, with a search for lower electronic states, 2 runs (68 to 69 atoms): 121 to 282 s each on 16 vCPUs (AMD EPYC, Intel Xeon).", "optB88-vdW single point on a slab in our DFT code, with a search for lower electronic states, 2 runs (68 to 69 atoms): 124 to 190 s each on 16 vCPUs (Intel Xeon).", "RPBE single point on a slab in our DFT code, with a search for lower electronic states, 2 runs (68 to 69 atoms): 37 to 118 s each on 16 vCPUs (AMD EPYC, Intel Xeon).", "rev-vdW-DF2 force constants of an adsorbate by finite differences in our DFT code (69 atoms): 106 s on 16 vCPUs (Intel Xeon)."]}